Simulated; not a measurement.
{"formula": "Ba2NiWO6", "space_group": "Fm-3m", "property": "relaxed structure and ground state", "method": {"name": "vdW-DF2", "program": "VASP 6.6.1", "in_general": "The crystal is relaxed with density functional theory in VASP, a plane-wave PAW code, using vdW-DF2, a nonlocal van der Waals functional, with spin. DFT starts from a learned potential's guess (PET-MAD or PET-OMat) where that lies near the starting structure, and from the starting structure too where the guess goes far. A few collinear magnetic orders are tried wherever a moment survives, and the relaxation keeps the starting symmetry unless such an order lowers it. All this is at 0 K, for perfectly ordered crystals, without zero-point energy, spin–orbit coupling or a Hubbard U. VASP gives the energies, forces and stresses, and our own optimiser moves the atoms and the cell, with the stress corrected for the finite cutoff.", "caveats": ["This functional's exchange is a GGA's, which makes a magnetic insulator's gap far too narrow, or closes it. In our test rev-vdW-DF2 gave NiCl₂ 1.0 eV, where HSE06 gave 4.2."]}, "notes": ["This functional's exchange is a GGA's, which makes a magnetic insulator's gap far too narrow, or closes it. In our test rev-vdW-DF2 gave NiCl₂ 1.0 eV, where HSE06 gave 4.2."], "values": {"volume_Å3_per_atom": 14.27, "density_g_per_cm3": 7.14, "formation_energy_eV_per_atom": -2.648, "band_gap_eV": 1.67, "least_direct_gap_eV": 1.7, "magnetic_order": "antiferromagnetic", "net_spin_moment_μB_per_formula_unit": 0.0, "largest_atomic_spin_moment_μB": 1.57}, "structure": {"cell": {"a": 8.295}, "sites": [["Ba", "8c", 0.25, 0.25, 0.25], ["Ni", "4a", 0, 0, 0], ["W", "4b", 0.5, 0.5, 0.5], ["O", "24e", 0.2623, 0, 0]], "relaxed_in": "vdW-DF2", "starting_structure": "a measured one from the Crystallography Open Database", "before_relaxation": {"space_group": "Fm-3m", "cell": {"a": 8.064}, "sites": [["Ba", "8c", 0.25, 0.25, 0.25], ["Ni", "4a", 0, 0, 0], ["W", "4b", 0.5, 0.5, 0.5], ["O", "24e", 0.253, 0, 0]]}}, "measured": ["Measured at an unlisted temperature: a = 8.064 Å (Nomura and Kawakubo, Journal of the Physical Society of Japan 17, 1771, 1962; COD 1541639). The relaxed volume is 8.8% larger. In the measured cell, the relaxed fractional coordinates put every atom within 0.08 Å of its measured place. One Ni atom's 6 nearest O in the measured crystal lie at a mean of 2.04 Å, and in the relaxed one the same atoms lie at a mean of 2.18 Å. Either the calculation or the measurement may be at fault, since published coordinates are often much less sure than the cell."], "notes_on_the_results": {"notes": ["Relaxed Ba₂NiWO₆: space group Fm-3m, 10 atoms in the primitive cell, 14.27 Å³ per atom, 7.14 g/cm³", "Neighbours: Ba has 12 O at 2.93 Å [BaO₁₂ cuboctahedron]. Ni has 6 O at 2.18 Å [NiO₆ octahedron]. W has 6 O at 1.97 Å [WO₆ octahedron]. O has 1 W at 1.97 Å, 1 Ni at 2.18 Å (W–O–Ni 180°) and 4 Ba at 2.93 Å. The shortest Ba–Ni distance is 3.59 Å and Ba–W 3.59 Å.", "Formation energy: −2.648 eV per atom, from bcc Ba (space group Im-3m), ferromagnetic fcc Ni (space group Fm-3m), bcc W (space group Im-3m) and O₂ molecules.", "Magnetism: antiferromagnetic, with no net moment. Spins are opposed in half of the Ni–Ni pairs at 5.87 Å and in all at 8.30 Å. The spins form alternating (111) layers, 4.8 Å apart. The moments within atomic spheres, whose radii are about 0.4 of each atom's shortest bond and so grow with it, are Ni ±1.57, O ±0.04 μB.", "This is the lowest state found from four collinear starts. On the structure relaxed from parallel spins, rougher runs with fewer k-points give the states these energies in meV per Ni, by the share of Ni–Ni pairs that are opposed: this order (half at 5.87 Å), −36; parallel, 0; 2/3 at 5.87 Å, +0.8; no moments, +810. With the full k-points, and relaxed only where that promised a gain, this state lies 36 meV per Ni below parallel spins. Relaxing this order promised next to no gain, so its structure is the one to which the parallel start relaxed. In the list, the state at +810 is a metal.", "Band gap (vdW-DF2): 1.67 eV, indirect. The least direct gap is 1.70 eV. That is in the zone of the magnetic cell, which is twice as large as the crystal's primitive cell and folds its bands."]}, "run_times": {"this_calculation": ["VASP, vdW-DF2 single point, 5 runs (10 atoms): from 26 s (3×3×3 k-mesh, light settings) to 1.7 min (4×4×4 k-mesh, spin-polarised, light settings) on 16 vCPUs, summing to 4.7 min.", "VASP, vdW-DF2 single point, 3 runs (20 atoms, spin-polarised): from 1.9 min (32 k-points, light settings) to 4.1 min (108 k-points) on 32 vCPUs (AMD EPYC), summing to 8.2 min.", "The learned potential PET-OMat, finite-difference Hessian to precondition DFT's relaxation (10 atoms): 10 s on 4 vCPUs (Intel Xeon).", "VASP, vdW-DF2 relaxation (10 atoms, 3×3×3 k-mesh, spin-polarised, 3 steps): 1.8 min on 16 vCPUs (AMD EPYC).", "VASP, vdW-DF2 single point with band energies (20 atoms, 108 k-points, bands at 114 k-points, spin-polarised): 19 min on 32 vCPUs (AMD EPYC).", "Together these used 16 vCPU-hours."]}}